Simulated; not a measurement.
{"formula": "CsVF4", "space_group": "P2/c", "property": "relaxed structure and formation energy", "method": {"name": "r²SCAN+U (U = 1 eV on V)", "program": "dft", "known_error": "On oxides and halides with a U in our tests, it missed measured formation enthalpies by 0.03 eV per atom and volumes by 1% on average. Its competing phases and elements may have used one too. Put on one zero, their energies agreed within 0.13 meV per atom in nine of ten, but about one magnetic run in fifty ended in another state."}, "notes": ["A learned potential took the relaxation's first steps, and DFT finished it. No distortion of lower symmetry was looked for, except any that an order of spins or orbitals brings, so the crystal may be unstable against one.", "The hull is built from a list of measured and predicted phases of these elements, in the same method. Most of those were relaxed by a learned potential and then loosely by DFT, which in a few left the potential's cell as it was.", "The energies of the metals with a U, and of O₂, F₂ and Cl₂, each have a shift that is fitted to measured formation enthalpies.", "In our tests on fluorides of Cr and Co, the method favoured the metal's higher valence by about 0.2 eV per metal atom, which bears on the energy above the hull.", "A label such as Cs1 counts that element's sites, in the structure's order.", "The formation energy is relative to bcc Cs, V's fitted energy and F₂'s fitted energy.", "Its gap is called direct or indirect in the zone of the magnetic cell, which is twice as large as the crystal's primitive cell and folds its bands.", "In our tests on five chlorides and bromides, the gap in r²SCAN with a U was up to 1.5 eV too narrow. We have tested no fluoride, whose gap may be several eV too narrow.", "r²SCAN+U can choose the wrong magnetic order, or give one to a crystal that really has none.", "With a U, an order of the d orbitals can distort a crystal far more than it really does."], "caution": "Some of these results are doubtful; see the notes after them.", "structure": {"cell": {"a": 7.757, "b": 6.568, "c": 10.971, "beta": 134.73}, "sites": [["Cs", "2e", 0, 0.4513, 0.25], ["Cs", "2f", 0.5, 0.5194, 0.25], ["V", "2a", 0, 0, 0], ["V", "2d", 0.5, 0, 0], ["F", "4g", 0.014, 0.2845, 0.9848], ["F", "4g", 0.2066, 0.0284, 0.2451], ["F", "4g", 0.2952, 0.0439, 0.5402], ["F", "4g", 0.4552, 0.2841, 0.987]], "relaxed_in": "r²SCAN+U (U = 1 eV on V)", "before_relaxation": {"source": "a calculated one from the Materials Project", "space_group": "Pmmn", "origin_choice": 2, "cell": {"a": 7.727, "b": 7.737, "c": 6.576}, "sites": [["Cs", "2a", 0.25, 0.25, 0.4524], ["Cs", "2b", 0.25, 0.75, 0.4887], ["V", "4c", 0, 0, 0], ["F", "4e", 0.25, 0.5499, 0.0344], ["F", "4f", 0.0476, 0.25, 0.033], ["F", "8g", 0.026, 0.0178, 0.7148]]}}, "values": {"formation_energy_eV_per_atom": -3.224, "energy_above_hull_meV_per_atom": 0, "band_gap_eV": 1.86, "gap_is_direct": true, "least_direct_gap_eV": 1.86, "density_g_per_cm3": 4.35, "volume_Å3_per_atom": 16.55, "magnetic_order": "antiferromagnetic", "kind_of_order_is_decided_in_this_method": false, "net_moment_μB_per_formula_unit": 0.0, "dimensions_of_bonding": 3, "is_polar": false, "nearest_neighbours_Å": {"V–F": 1.88, "Cs–F": 3.04}, "neighbours": {"Cs1": "12 F at 3.04 to 3.50 Å [2 more F at 4.13 Å]", "Cs2": "10 F at 3.07 to 3.30 Å [4 more F at 3.93 to 4.02 Å]", "V1 and V2": "6 F at 1.88 to 2.02 Å [VF₆ octahedron]", "F1 and F4": "1 V at 1.88 to 1.89 Å and 4 Cs at 3.04 to 3.20 Å", "F2": "2 V at 1.94 and 2.02 Å (160° apart) and 1 Cs at 3.23 Å", "F3": "2 V at 1.95 and 2.02 Å (155° apart) and 2 Cs at 3.30 and 3.50 Å"}, "shortest_distances_of_other_pairs_Å": {"V–V": 3.88, "Cs–Cs": 3.9}, "lowest_mixture_of_other_formulas": [{"formula": "CsV2F7", "space_group": "I4/mcm", "share_of_atoms": 0.556, "formation_energy_eV_per_atom": -3.209, "structure_is_by_analogy": true}, {"formula": "Cs2VF5", "space_group": "P4/mmm", "share_of_atoms": 0.444, "formation_energy_eV_per_atom": -3.203, "structure_is_by_analogy": true}], "energy_above_that_mixture_meV_per_atom": -18}, "notes_on_the_results": {"notes": ["The crystal's structure is within 0.1 Å of space group Pmmn.", "The crystal's relaxation began in space group Pmmn with 24 atoms in the primitive cell, and didn't keep that symmetry.", "Through its 6 F, each V shares corners with 4 V (V–F–V 155 to 160°). That count leaves out Cs.", "Another structure of this formula, one built by analogy with a form of CsMnF₄, in space group P4/nmm, lies 1 meV per atom above the crystal, which counts as a tie, and has nearly the same volume.", "The relaxed crystal is itself among the listed phases, one from the Materials Project, and the Materials Project or the COD lists a sample in its space group.", "The magnetic order is undecided, since the lowest states are too close to rank with confidence.", "Occupations of the d shells' natural orbitals, out of 1 for each spin, with U = 1 eV on V: V2, majority 0.99 × 2, 0.23, 0.16, 0.13 and minority 0.20, 0.15, 0.10, 0.08, 0.06; V1, majority 0.99 × 2, 0.23, 0.16, 0.13 and minority 0.20, 0.15, 0.10, 0.07, 0.06.", "The electrons with a U may settle in several states, and this is the lowest that a search found in this cell. The orbitals with a U have less symmetry than the starting structure, and the atoms were free to follow."]}, "run_times": {"relaxation_and_ground_state": ["r²SCAN+U single point, 3 runs (24 atoms): from 20 s (36 k-points, light settings) to 55 s (24 k-points, spin-polarised) on 4 vCPUs (AMD EPYC), summing to 2.0 min.", "r²SCAN+U single point, 35 runs (spin-polarised): from 10 s (24 atoms, 36 k-points, light settings) to 35 s (24 atoms, 120 k-points) on 16 vCPUs (AMD EPYC), summing to 13 min.", "r²SCAN+U search for the lowest filling of the orbitals, 3 runs (spin-polarised, light settings): from 55 s (48 atoms, 4 k-points) to 10 min (24 atoms, 8 k-points) on 4 vCPUs (AMD EPYC), summing to 13 min.", "r²SCAN+U relaxation, 6 runs (spin-polarised): from 15 s (24 atoms, 36 k-points, 2 steps) to 2.7 min (48 atoms, 60 k-points, 8 steps) on 16 vCPUs (AMD EPYC), summing to 5.8 min.", "r²SCAN+U single point with band energies, 2 runs (48 atoms, 60 k-points, spin-polarised): 56 s (bands at 15 k-points) and 73 s (bands at 29 k-points) on 16 vCPUs (AMD EPYC).", "Together these used 6.5 vCPU-hours."]}}